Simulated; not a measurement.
{"formula": "Na2TeO3", "space_group": "P2_1/c", "property": "surface energy and band edges", "of": {"face": "(0 1 1)", "termination": "O, with Te at 0.17 Å beneath it as cut"}, "method": {"name": "r²SCAN on a slab, with HSE06 for the band edges that are marked so", "program": "dft", "known_error": "In our tests on ten faces, ionisation energies were on average 0.4 eV off in HSE06 and 0.8 in r²SCAN, and up to 1.1 and 1.7 too low (MgO), and seven faces' affinities 0.3 and 0.4 eV off on average, and up to 0.9 and 1.2; the surface energy is untested."}, "notes": ["The cut breaks 9.9 Na–O (2.39 to 2.55 Å) bonds per nm², for the two new faces together.", "The slab is bare and stoichiometric. A learned potential (PET-OMat) chose its cut and starting positions, from which r²SCAN relaxed it, with its middle held. A reconstruction may have been missed.", "The values leave out spin–orbit coupling.", "The remaining notes are on the crystal's structure and ground state.", "The gap in r²SCAN is typically 20 to 30% too narrow, by our tests."], "caution": "The crystal's structure or ground state is in some doubt; see the notes after the results.", "structure": {"cell": {"a": 4.937, "b": 10.231, "c": 6.84, "beta": 91.95}, "sites": [["Na", "4e", 0.2435, 0.2468, 0.4051], ["Na", "4e", 0.2549, 0.5866, 0.8589], ["Te", "4e", 0.2387, 0.5825, 0.3327], ["O", "4e", 0.14, 0.0954, 0.1501], ["O", "4e", 0.2511, 0.0631, 0.6645], ["O", "4e", 0.2719, 0.7164, 0.145]], "relaxed_in": "r²SCAN", "starting_structure": "a measured one from the Crystallography Open Database", "slab": {"atoms": 72, "thickness_A": 17.1, "surface_cell": {"a": 4.94, "b": 12.31, "gamma": 91.1}}}, "values": {"surface_energy_J_per_m2": 0.24, "ionisation_energy_eV": 5.4, "electron_affinity_eV": 1.71, "ionisation_energy_hse06_eV": 5.85, "electron_affinity_hse06_eV": 1.43, "gap_at_face_eV": 3.69, "tensile_surface_stress_averaged_over_directions_N_per_m": 0.5, "outer_atoms_move_out_from_slab_middle_A": {"O": -0.11}}, "ground_state": {"method": "r²SCAN", "program": "dft", "energy_above_hull_meV_per_atom": 0, "magnetic_order": "none"}, "notes_on_the_results": {"notes": ["The remaining notes are on the crystal's structure and ground state.", "Learned potentials relaxed some other structures of this formula and put them higher, and DFT didn't calculate them, so one may still be lower."]}, "run_times": {"this_property": ["The learned potential PET-OMat, first guess at the structure, which DFT may not use (24 atoms): 8 s on 4 vCPUs (Intel Xeon).", "The learned potential PET-OMat, screening and relaxations of candidate slabs, 4 runs: from 86 s (at most 128 atoms, 1 face) to 6.5 min (at most 128 atoms, 16 faces) on 16 vCPUs, summing to 14 min.", "r²SCAN relaxation in a fixed cell, 6 runs (cell with vacuum): from 31 s (72 atoms, 6 k-points, 5 steps) to 53 s (120 atoms, 6 k-points, 4 steps) on 16 vCPUs (AMD EPYC), summing to 3.9 min.", "r²SCAN single point, 8 runs (cell with vacuum): from 14 s (48 atoms, 6 k-points) to 39 s (120 atoms, 6 k-points) on 16 vCPUs (AMD EPYC), summing to 3.0 min.", "r²SCAN single point, 4 runs: from 14 s (24 atoms, 30 k-points) to 22 s (24 atoms, 50 k-points) on 4 vCPUs (AMD EPYC), summing to 75 s.", "r²SCAN single point with band energies, 3 runs (cell with vacuum): from 59 s (72 atoms, 10 k-points, bands at 22 k-points) to 73 s (120 atoms, 6 k-points, bands at 14 k-points) on 16 vCPUs (AMD EPYC), summing to 3.4 min.", "r²SCAN single point with band energies, 2 runs (24 atoms, bands at 1 k-point): 11 s (18 k-points) and 13 s (24 k-points) on 4 vCPUs (AMD EPYC).", "HSE06 single point with band energies (24 atoms, 18 k-points, bands at 3 k-points): 16 s on 16 vCPUs (AMD EPYC).", "HSE06 single point, 3 runs (cell with vacuum): from 37 s (48 atoms, 3 k-points) to 84 s (72 atoms, 4 k-points) on 16 vCPUs (AMD EPYC), summing to 3.3 min.", "Together these used 7.6 vCPU-hours.", "These runs were for 3 cuts of its faces together."]}}